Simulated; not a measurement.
{"material": "amorphous SiO₂/largely crystalline HfO₂ with an oxide layer of 50% Ce and 50% Sc", "family": "dipole layers between amorphous silica and largely crystalline hafnia", "design": {"dopant": "Sc", "codopant": "Ce", "share": 50}, "added_cations_1e14_per_cm2": {"Ce": 3.63, "Sc": 3.63}, "method": "Learned potentials made this structure. NEP89 quenched the two films, and PET-MAD relaxed them, and then, with every mass set to 25 u, melted the middle of the stack at 5000 K, held it at 3200 K for 4.5 ps, cooled it to 1400 K in 9 ps and then to 100 K, and relaxed it. r²SCAN at 500 eV (PAW, Γ point, dipole correction) then relaxed it for up to 12 steps, towards 0.12 eV/Å. Atoms tagged 0 stayed where the potentials put them, and those tagged 2 moved as one body. The undoped stacks' and crystalline oxides' values were calculated beforehand in the DFT code, with the same PAW files. A threshold shift is the vacuum step of a blank, which is the same stack with a layer of HfO₂, less this stack's.", "check_against_measurements": "This method missed its check: for six elements, differences between mean shifts were 0.32 V off, where 0.25 was allowed and predicting no change gives 0.44. That supports a large change's direction, and not its size. The other quantities are unchecked. No measured shift was compared for Ce. Measured with Sc alone, in other stacks: −0.05 V for a whole film of its oxide, with fixed charge taken out (Adachi et al., ECS Transactions 11(4), 157, 2007).", "limits": "There is no silicon channel, gate metal or fixed charge, and the layer was put at the interface by hand. The potentials have no explicit long-range electrostatics. PET-MAD's energies favour large dipoles more than r²SCAN's do, so it probably exaggerates differences between layers. The slab's free faces can set its gap. The melt's height is fixed by an assumed volume for each oxide, which the added thickness mostly repeats.", "note": "This is one small glass. Its step scatters from glass to glass by 0.6 to 1.2 V, depending on the layer, so only the mean of many is a prediction. A state's shares are as the DFT code divides it among the atoms, and another division would give other shares.", "zero_of_the_shifts": "The blank only adds HfO₂ to HfO₂, which should shift nothing, yet its vacuum step lies 0.26 ± 0.05 V from that of the stack with no layer, for an unknown cause. So the zero of these shifts is unsure by about that much, and those from the blank were mostly more negative than the measured ones.", "threshold_shift_of_all_cells_V": {"mean": -0.417, "standard_error": 0.062, "cells": 126, "mean_from_the_stack_with_no_layer": -0.152}, "r2SCAN": {"vacuum_step_hafnia_less_silica_eV": -1.223, "slab_gap_eV": 1.196, "highest_filled_state_shares": {"Si": 0.0, "O": 0.94, "Hf": 0.05, "Sc": 0.0, "Ce": 0.01}, "lowest_empty_state_shares": {"Si": 0.0, "O": 0.04, "Hf": 0.0, "Sc": 0.0, "Ce": 0.96}, "threshold_shift_V": -0.285, "largest_force_left_eV_per_angstrom": 0.121, "dopants": {"Ce": {"effective_coordination_number": 4.92, "oxygen_bond_angstrom": 2.229, "share_of_its_oxygens_on_Si": 0.5, "share_of_its_oxygens_on_Hf": 0.5}, "Sc": {"effective_coordination_number": 4.5, "oxygen_bond_angstrom": 2.042, "share_of_its_oxygens_on_Si": 0.68, "share_of_its_oxygens_on_Hf": 0.42}}, "Si_O_Si_bridges": 38, "oxygens_on_one_Si": 20, "O_O_bonds": 0}, "structure_from_the_learned_potentials": {"cell_angstrom": [10.5, 10.5, 29.0], "elements": "Si O O O O O O Si O Si O O Si O Si Si O O O O O O O Si O Si Si Si O Si O O Si O Si O O O Si Si O O O O O O Si Si O O O O O O Si Si O O O O O Si Si O O O O Si O Si O Si O Hf Hf O Hf Hf Hf O O Hf Hf O O Hf Hf O Hf O O O O O O O Hf O Hf Hf O O O Hf O O O O O O Hf O O Hf O O O Hf O O O Hf O O O Hf O Hf O O O O O O O Hf Hf O Hf Hf O O O O Sc Ce Ce O O O O O Sc O Ce O O O O Sc O O Ce Sc O O", "tags": "0001010101010001011001101010100111000001011010011110001100101100101111101222212122212212112121222111122122112211111112222221122111212121122121111111111111111111111111", "positions_angstrom": [[4.192, 7.309, 6.18], [10.113, 2.678, 6.856], [5.676, 0.878, 5.058], [4.324, 7.02, 12.116], [7.445, 2.252, 6.563], [4.344, 6.974, 19.806], [2.158, 2.069, 6.334], [7.805, 5.256, 13.742], [2.629, 6.923, 5.952], [3.919, 2.573, 11.869], [1.363, 6.406, 8.28], [2.212, 7.139, 10.518], [7.486, 5.762, 8.514], [6.693, 7.176, 8.401], [5.198, 10.013, 5.877], [8.336, 0.304, 9.684], [8.448, 8.192, 6.313], [7.832, 5.211, 10.016], [1.067, 0.179, 13.246], [10.499, 6.681, 5.912], [5.989, 3.708, 5.19], [3.32, 2.921, 10.428], [7.797, 8.221, 11.52], [3.377, 1.341, 7.13], [10.081, 8.306, 12.816], [1.363, 6.176, 6.652], [6.491, 1.098, 11.806], [5.959, 2.256, 5.94], [3.275, 1.37, 12.662], [1.162, 3.162, 7.016], [6.44, 9.789, 6.898], [9.307, 3.273, 11.189], [0.796, 6.743, 9.788], [9.333, 10.277, 10.914], [8.837, 1.728, 7.16], [5.156, 6.067, 5.82], [8.263, 9.516, 8.716], [6.666, 4.734, 7.56], [5.213, 7.354, 9.018], [1.16, 3.853, 15.127], [4.788, 8.552, 5.274], [2.927, 9.32, 11.856], [4.989, 5.91, 9.717], [4.737, 2.256, 7.04], [5.723, 10.358, 12.483], [1.644, 3.34, 8.571], [6.424, 5.077, 5.966], [2.619, 10.429, 13.027], [0.689, 3.299, 13.703], [9.365, 1.072, 14.513], [0.774, 5.445, 15.488], [8.926, 6.031, 7.83], [8.643, 1.626, 8.768], [3.774, 10.405, 6.546], [3.866, 8.479, 14.929], [9.143, 4.84, 10.996], [4.245, 7.67, 7.777], [7.83, 5.786, 5.465], [4.738, 8.448, 10.173], [1.404, 4.589, 6.329], [10.242, 7.948, 10.141], [9.372, 8.625, 11.38], [8.938, 6.659, 6.32], [8.978, 0.225, 6.548], [3.86, 4.019, 12.641], [2.813, 1.052, 8.627], [0.045, 5.448, 10.417], [2.127, 2.182, 9.601], [1.075, 1.604, 10.636], [3.419, 7.975, 11.143], [6.227, 5.147, 13.202], [8.029, 9.513, 7.106], [0.923, 6.969, 19.966], [9.581, 1.585, 23.516], [4.333, 9.418, 22.415], [0.835, 7.979, 23.939], [6.082, 1.583, 23.516], [0.78, 3.388, 18.44], [9.581, 6.834, 23.515], [6.053, 9.7, 18.429], [2.583, 8.302, 22.122], [7.831, 9.421, 22.418], [2.583, 6.831, 23.512], [4.307, 4.536, 20.33], [0.829, 5.539, 23.881], [0.832, 4.168, 22.413], [9.556, 5.896, 19.808], [7.827, 5.541, 23.888], [2.712, 0.556, 19.859], [9.721, 1.953, 18.285], [7.833, 2.733, 23.942], [2.594, 9.74, 18.344], [6.083, 3.054, 22.126], [5.574, 2.596, 14.929], [7.834, 7.982, 23.942], [4.332, 7.98, 23.941], [7.831, 4.171, 22.416], [2.664, 7.392, 14.899], [7.838, 8.452, 18.543], [5.99, 0.534, 19.879], [7.944, 9.69, 20.28], [2.582, 3.051, 22.121], [4.33, 2.73, 23.94], [4.319, 8.497, 18.496], [7.827, 0.292, 23.89], [9.57, 0.332, 21.931], [0.436, 8.83, 16.287], [7.744, 6.942, 19.953], [0.835, 2.73, 23.94], [2.578, 0.327, 21.93], [2.654, 5.732, 19.768], [7.839, 4.442, 20.254], [7.734, 1.557, 12.694], [6.357, 7.378, 15.931], [6.165, 4.443, 18.163], [1.168, 1.785, 19.664], [3.342, 9.894, 14.375], [0.833, 9.418, 22.414], [9.581, 8.306, 22.127], [6.078, 0.331, 21.93], [0.829, 0.289, 23.883], [4.332, 4.169, 22.413], [2.579, 5.577, 21.929], [4.527, 8.53, 16.424], [4.862, 5.75, 15.824], [6.082, 6.831, 23.515], [6.076, 5.58, 21.929], [6.03, 5.672, 19.744], [0.839, 4.444, 20.259], [0.753, 9.714, 20.245], [4.333, 0.288, 23.886], [9.643, 4.582, 18.251], [6.083, 8.304, 22.127], [7.848, 1.626, 16.574], [9.57, 5.581, 21.93], [4.708, 4.214, 14.552], [9.567, 0.61, 19.854], [9.582, 3.055, 22.127], [2.582, 1.582, 23.513], [0.841, 8.431, 18.532], [4.332, 5.538, 23.885], [7.789, 8.615, 16.465], [7.661, 1.652, 19.747], [2.368, 4.613, 18.063], [5.07, 5.247, 11.511], [10.27, 1.761, 12.403], [10.414, 7.52, 14.824], [8.769, 5.512, 12.45], [0.755, 2.844, 16.363], [4.365, 1.578, 19.47], [2.548, 7.206, 17.98], [4.316, 9.623, 20.328], [7.477, 2.119, 14.651], [8.144, 3.959, 14.605], [9.83, 0.632, 16.374], [5.513, 2.402, 11.633], [6.156, 7.159, 17.985], [6.9, 0.625, 10.316], [5.355, 8.118, 14.224], [6.02, 8.494, 12.287], [7.891, 6.57, 14.712], [9.579, 9.862, 18.291], [7.787, 3.231, 18.174], [2.782, 5.904, 16.369], [2.814, 4.066, 15.235], [9.601, 7.332, 18.288]]}, "structure_after_r2SCAN": {"cell_angstrom": [10.5, 10.5, 29.0], "elements": "Si O O O O O O Si O Si O O Si O Si Si O O O O O O O Si O Si Si Si O Si O O Si O Si O O O Si Si O O O O O O Si Si O O O O O O Si Si O O O O O Si Si O O O O Si O Si O Si O Hf Hf O Hf Hf Hf O O Hf Hf O O Hf Hf O Hf O O O O O O O Hf O Hf Hf O O O Hf O O O O O O Hf O O Hf O O O Hf O O O Hf O O O Hf O Hf O O O O O O O Hf Hf O Hf Hf O O O O Sc Ce Ce O O O O O Sc O Ce O O O O Sc O O Ce Sc O O", "tags": "0001010101010001011001101010100111000001011010011110001100101100101111101222212122212212112121222111122122112211111112222221122111212121122121111111111111111111111111", "positions_angstrom": [[4.192, 7.309, 6.18], [10.113, 2.678, 6.856], [5.676, 0.878, 5.058], [4.507, 7.004, 12.11], [7.445, 2.252, 6.563], [4.758, 7.273, 19.706], [2.158, 2.069, 6.334], [8.014, 5.2, 13.696], [2.629, 6.923, 5.952], [4.061, 2.658, 11.78], [1.363, 6.406, 8.28], [2.285, 7.136, 10.562], [7.486, 5.762, 8.514], [6.693, 7.176, 8.401], [5.198, 10.013, 5.877], [8.388, 0.298, 9.683], [8.448, 8.192, 6.313], [7.823, 5.229, 10.035], [1.273, 0.301, 13.319], [10.499, 6.681, 5.912], [5.989, 3.708, 5.19], [3.406, 2.976, 10.36], [7.863, 8.244, 11.444], [3.377, 1.341, 7.13], [10.029, 8.438, 12.908], [1.363, 6.176, 6.652], [6.606, 1.197, 11.8], [5.959, 2.256, 5.94], [3.447, 1.431, 12.55], [1.162, 3.162, 7.016], [6.44, 9.789, 6.898], [9.363, 3.278, 11.11], [0.868, 6.766, 9.804], [9.411, 10.314, 10.904], [8.837, 1.728, 7.16], [5.156, 6.067, 5.82], [8.263, 9.516, 8.716], [6.666, 4.734, 7.56], [5.213, 7.354, 9.018], [1.335, 4.158, 14.994], [4.788, 8.552, 5.274], [3.09, 9.293, 11.967], [4.98, 5.907, 9.691], [4.737, 2.256, 7.04], [5.835, 10.499, 12.537], [1.644, 3.34, 8.571], [6.424, 5.077, 5.966], [2.811, 10.522, 13.041], [0.82, 3.459, 13.647], [9.479, 0.985, 14.468], [0.916, 5.728, 15.367], [8.926, 6.031, 7.83], [8.643, 1.626, 8.768], [3.774, 10.405, 6.546], [4.221, 8.704, 14.856], [9.207, 4.846, 10.943], [4.245, 7.67, 7.777], [7.83, 5.786, 5.465], [4.773, 8.466, 10.169], [1.404, 4.589, 6.329], [10.35, 7.984, 10.215], [9.436, 8.678, 11.409], [8.938, 6.659, 6.32], [8.978, 0.225, 6.548], [4.054, 4.09, 12.577], [2.813, 1.052, 8.627], [0.089, 5.461, 10.356], [2.185, 2.211, 9.598], [1.167, 1.636, 10.668], [3.509, 7.938, 11.206], [6.437, 5.125, 13.189], [8.029, 9.513, 7.106], [1.339, 7.285, 19.854], [10.015, 1.892, 23.392], [4.767, 9.726, 22.291], [1.268, 8.287, 23.815], [6.516, 1.89, 23.392], [1.212, 3.697, 18.346], [10.015, 7.142, 23.391], [6.513, 9.963, 18.248], [3.017, 8.609, 21.998], [8.264, 9.728, 22.294], [3.016, 7.138, 23.388], [4.738, 4.834, 20.188], [1.262, 5.846, 23.757], [1.266, 4.475, 22.289], [9.987, 6.189, 19.69], [8.261, 5.848, 23.764], [3.186, 0.855, 19.727], [10.17, 2.236, 18.251], [8.267, 3.041, 23.818], [3.026, 10.031, 18.215], [6.516, 3.361, 22.003], [5.741, 2.703, 14.943], [8.267, 8.29, 23.818], [4.765, 8.287, 23.817], [8.264, 4.478, 22.292], [3.067, 7.599, 14.82], [8.258, 8.697, 18.375], [6.438, 0.778, 19.743], [8.359, 9.951, 20.137], [3.016, 3.358, 21.997], [4.764, 3.038, 23.816], [4.735, 8.778, 18.385], [8.261, 0.599, 23.767], [10.004, 0.639, 21.807], [0.774, 9.083, 16.196], [8.178, 7.253, 19.802], [1.268, 3.037, 23.816], [3.011, 0.634, 21.806], [3.079, 6.035, 19.646], [8.261, 4.751, 20.138], [7.856, 1.661, 12.674], [6.606, 7.433, 15.839], [6.65, 4.781, 18.016], [1.753, 2.138, 19.473], [3.65, 10.125, 14.376], [1.266, 9.725, 22.29], [10.014, 8.613, 22.003], [6.511, 0.638, 21.806], [1.262, 0.596, 23.759], [4.766, 4.476, 22.29], [3.012, 5.884, 21.805], [4.941, 8.758, 16.323], [5.154, 5.888, 15.749], [6.516, 7.139, 23.391], [6.51, 5.887, 21.805], [6.446, 5.96, 19.627], [1.248, 4.753, 20.141], [1.16, 10.036, 20.091], [4.766, 0.596, 23.762], [10.054, 4.881, 18.144], [6.517, 8.612, 22.003], [8.279, 1.826, 16.565], [10.003, 5.888, 21.806], [4.91, 4.322, 14.5], [9.928, 0.843, 19.729], [10.015, 3.363, 22.003], [3.016, 1.889, 23.389], [1.273, 8.732, 18.416], [4.765, 5.845, 23.761], [8.291, 8.558, 16.216], [8.079, 1.938, 19.66], [2.766, 4.918, 17.94], [5.327, 5.252, 11.453], [10.376, 1.838, 12.409], [10.222, 7.79, 15.026], [8.916, 5.537, 12.396], [1.024, 3.147, 16.268], [4.85, 1.849, 19.336], [2.962, 7.495, 17.878], [4.778, 9.906, 20.193], [7.618, 2.095, 14.677], [8.41, 3.894, 14.514], [10.312, 1.018, 16.26], [5.66, 2.51, 11.52], [6.532, 7.434, 17.883], [6.964, 0.599, 10.344], [5.676, 8.261, 14.128], [6.1, 8.643, 12.146], [8.097, 6.482, 14.712], [9.934, 10.144, 18.115], [8.232, 3.52, 18.098], [3.042, 6.185, 16.23], [2.985, 4.361, 15.083], [10.045, 7.595, 18.13]]}, "run_times": ["melt and quench of 2 cells with the learned potential PET-MAD, 64 runs (166 atoms): 2,159 to 4,455 s each on 4 vCPUs (AMD EPYC, Intel Xeon).", "r²SCAN relaxation, 127 runs (166 atoms): 387 to 5,953 s each on 16 vCPUs (AMD EPYC, Intel Xeon).", "HSE06 single point, 4 runs (166 atoms): 468 to 1,099 s each on 16 vCPUs (AMD EPYC, Intel Xeon)."]}